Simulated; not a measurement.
{"formula": "V2CrZn", "space_group": "P4/mmm", "property": "electric field gradients and quadrupole couplings", "method": {"name": "r²SCAN", "program": "dft", "known_error": "In our tests on 74 crystals, none a known magnet or with a U, 83 quadrupole couplings lay typically 10% from the measured ones, but small ones can be far off, and in four salts with nearly degenerate d orbitals Fe's Mössbauer splittings were mostly 1.6 to 3 times too large."}, "notes": ["The gradients are for atoms at rest. Vzz is the tensor's principal value of largest size. A coupling is the size of eQVzz/h, for the isotope's tabulated quadrupole moment Q (Stone, IAEA, INDC(NDS)-0833, 2021).", "The gradients are those of the magnetic state, whose order, uneven filling of the orbitals or slight distortion can give a site a gradient or an asymmetry that the structure's symmetry forbids. Where it makes a site's atoms differ, the largest is given. An NQR line leaves out the hyperfine field of that order, which would split it.", "The remaining notes are on the crystal's structure and ground state.", "r²SCAN puts the magnetic metals Cr, Fe and Co too low in energy beside many of their compounds, so one that has been made can seem unstable, most of all where that element is among its competing phases."], "caution": "Some of these results are doubtful; see the notes after them.", "structure": {"cell": {"a": 2.962, "c": 5.896}, "sites": [["V", "2g", 0, 0, 0.2282], ["Cr", "1c", 0.5, 0.5, 0], ["Zn", "1d", 0.5, 0.5, 0.5]], "relaxed_in": "r²SCAN", "starting_structure": "a calculated one from the Alexandria database"}, "values": {"sites": {"V": {"Vzz_1e21_V_per_m2": -0.41, "asymmetry": 0.0, "Vzz_axis": "along c (towards a neighbouring V)", "isotope": "51V", "quadrupole_coupling_size_MHz": 0.514, "highest_NQR_line_MHz": 0.11}, "Cr": {"Vzz_1e21_V_per_m2": 2.84, "asymmetry": 0.0, "isotope": "53Cr", "quadrupole_coupling_size_MHz": 10.3, "highest_NQR_line_MHz": 5.16}, "Zn": {"Vzz_1e21_V_per_m2": -1.25, "asymmetry": 0.0, "isotope": "67Zn", "quadrupole_coupling_size_MHz": 3.7, "highest_NQR_line_MHz": 1.11}}}, "ground_state": {"method": "r²SCAN", "program": "dft", "energy_above_hull_meV_per_atom": 75, "magnetic_order": "antiferromagnetic"}, "notes_on_the_results": {"notes": ["By Löwdin's projections, V's d orbitals hold 4.04 electrons, and dxy + dx²−y² − (dxz + dyz)/2 − dz² is −0.01, with z along the axis of Vzz. These counts move charge from anions to cations, so they compare only between sites with like neighbours, and to about 0.03 electron. A positive imbalance makes Vzz more positive, but uneven p orbitals, which aren't counted, often outweigh it.", "At Cr and Zn, a coarser mesh of k-points may change the gradient by up to a quarter, or by 0.04 × 10²¹ V/m² where it is small.", "The remaining notes are on the crystal's structure and ground state.", "DFT often gives a metal weak moments that the real one lacks, so this one's may not be real."]}, "run_times": {"this_property": ["r²SCAN single point with electric field gradients, 2 runs (4 atoms, spin-polarised): 50 s (7,744 k-points) and 2.3 min (18,772 k-points) on 16 vCPUs (AMD EPYC).", "r²SCAN single point (4 atoms, 3,872 k-points, spin-polarised): 2.9 min on 4 vCPUs (AMD EPYC).", "Together these used 62 vCPU-minutes."]}}